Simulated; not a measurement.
{"what": "The passage of one Zn atom through monolayer 1T-TiS₂ with two S vacancies, one in each face and as close as they can be.", "series": ["Metals through monolayer 1T-TiS₂ with two S vacancies, one in each face and as close as they can be (the metal changes)", "Zn through openings in monolayer 1T-TiS₂ (the opening changes)", "Zn through sheets with two chalcogen vacancies, one in each face and as close as they can be (the sheet changes)"], "method": "Plane-wave PAW DFT in our DFT code, with a smooth cutoff about 360 eV, Gaussian smearing of 0.05 eV, a dipole correction and a search for lower electronic states at each minimum and top. Structures, and every value that names no other method, are from r²SCAN+rVV10 on a shifted 2×2 k-mesh, at its own lattice constant. The values of HSE06+rVV10, rev-vdW-DF2, RPBE are single points at those structures, and not their own minima or saddles. HSE06's rVV10 has our DFT code's own fitted damping. RPBE has no dispersion. Each value under energies includes the change that r²SCAN+rVV10 gave on a shifted 4×4 k-mesh. The periodic cell is neutral, with one guest, and the sheet free-standing, with no substrate, metal film or field. Energies are static, with no zero-point or thermal terms, and with collinear spin and no spin–orbit coupling.", "search": "The learned potential PET-MAD-S 1.6 proposed the structures: it dropped the atom on up to ten spots of each face (or of one, where they're alike) and put it at 16 random places in the sheet, all within 3.2 Å of the defect's middle, and relaxed 6 ways through, of which 2 had their minima relaxed in DFT. The minima and tops given here were then relaxed in r²SCAN+rVV10, with every atom free and the cell fixed, the tops by a climbing elastic band. The atom was also dropped into the widest channel in r²SCAN+rVV10 itself. The path is the lowest over all those hops, which may be joined through copies by symmetry. Hops that looked far lower than the highest weren't climbed. No path was tried on which the atom stays behind in place of one of the sheet's, so a lower route may exist.", "lab_check": "The barriers are unchecked, as we found no measured one for a metal's passage through a known opening. Against related measurements, mostly on supported sheets or bulk crystals, r²SCAN+rVV10 missed two of our marks. Taking a top under the free atom's energy plus 0.3 eV as passable, it gave 4 of 5 reported outcomes (3 of them inferred with DFT's help), but not the only one that was blocked, Au at bilayer silica. For K on graphene it gave a binding 46% (0.46 eV) stronger, and a height just over 7% lower, than those on graphite, against marks of 25% and 7%. It met our marks on 6 bond lengths in graphene's holes (1.2% off on average; 4 are EXAFS fits of N-doped carbon powders) and on adatoms' sites and magnetism (5 of 6 right, but not Co's site).", "known_errors": "The search can miss a lower path or minimum. A second one, with other random starts and twice the effort, moved 5 of 58 random cases' barriers by over 0.1 eV: one down by 0.4 eV (53%), and four up by 8 to 14%. Another learned potential led DFT to a barrier over 0.1 eV lower in 2 of 27 (by 4 to 5%), and to such a deeper minimum in 1 of 28 (by 7% of its binding). Cells about twice as large moved 10 barriers by 0.05 eV on average (1.5% of their mean, but 45% of the smallest), and their binding energies by up to 7%, though the cases that depend most on the k-mesh weren't among them. In 4 cases VASP, on the same structures, differed by up to 0.02 eV in the barrier (at most 8%) and up to 0.13 eV in the binding energy (29% of that one).", "definitions": "A minimum counts if the guest has pulled none of the sheet's atoms from its place and lies within 4.0 Å of the defect's axis, or else only where no other was found. A landing is the lowest such one that an atom dropped from that side relaxed into, which can lie within the sheet, or at which the proposed paths stopped at over 1.9 Å from the middle on that side, if the way from there has the same top. A barrier is the path's top over that landing, so it leaves out the energy to get away again afterwards. The binding energy is the free atom's and the empty sheet's, less that of the deepest minimum that counts, which needn't lie on the path. A height is over the sheet's middle plane, as that lies about the atom. The solid metal is hcp Zn.", "empty_sheet": {"cell": "Ti16S30", "unstrained_lattice_constant_A": 3.411, "faces_are_alike": true, "widest_straight_channel_radius_to_the_nuclei_A": 2.22, "cell_moment_muB": {"r²SCAN+rVV10": 4.0, "HSE06+rVV10": 4.0, "rev-vdW-DF2": 3.29, "RPBE": 3.78}, "work_function_of_the_upper_face_eV": 5.61, "about": "This is the lowest form that was found from starts near the plain cut. One whose atoms have hopped to other sites could be lower.", "largest_move_as_the_opening_relaxed_A": 0.51}, "free_atom_moment_muB": {"r²SCAN+rVV10": 0.0, "HSE06+rVV10": 0.0, "rev-vdW-DF2": 0.0, "RPBE": 0.0}, "energies": {"barrier_from_above_eV": {"r²SCAN+rVV10": 0.95, "HSE06+rVV10": 0.99, "rev-vdW-DF2": 0.81, "RPBE": 1.02}, "binding_energy_eV": {"r²SCAN+rVV10": 1.14, "HSE06+rVV10": 1.03, "rev-vdW-DF2": 0.74, "RPBE": 0.24}, "top_over_the_free_atom_eV": {"r²SCAN+rVV10": -0.19, "HSE06+rVV10": -0.05, "rev-vdW-DF2": 0.07, "RPBE": 0.78}, "deepest_minimum_over_the_solid_metal_eV": {"r²SCAN+rVV10": 0.55}, "top_over_the_solid_metal_eV": {"r²SCAN+rVV10": 1.5}, "deepest_minimum_over_an_adatom_on_the_perfect_sheet_eV": {"r²SCAN+rVV10": 0.0, "HSE06+rVV10": -0.33, "rev-vdW-DF2": -0.12, "RPBE": 0.0}, "top_over_an_adatom_on_the_perfect_sheet_eV": {"r²SCAN+rVV10": 0.95, "HSE06+rVV10": 0.65, "rev-vdW-DF2": 0.7, "RPBE": 1.02}}, "agreement": {"barrier_from_above": "The 4 functionals span 0.21 eV (22% of r²SCAN+rVV10's value), and agree on the sign.", "binding_energy": "The 4 functionals span 0.90 eV (79% of r²SCAN+rVV10's value), and agree on the sign.", "top_over_the_free_atom": "The 4 functionals span 0.97 eV (511% of r²SCAN+rVV10's value), and differ in sign."}, "rates": {"about": "log₁₀ of the passages a second of an atom at the upper landing, by Arrhenius's law with an assumed, and not calculated, attempt frequency of 10¹³ per second. It leaves out getting away on the far side, and the atom's leaving by easier ways.", "at_100_C": {"r²SCAN+rVV10": 0.2, "HSE06+rVV10": -0.4, "rev-vdW-DF2": 2.1, "RPBE": -0.8, "spread_in_decades": 2.8}, "at_400_C": {"r²SCAN+rVV10": 5.9, "HSE06+rVV10": 5.6, "rev-vdW-DF2": 6.9, "RPBE": 5.4, "spread_in_decades": 1.6}}, "landing_from_above": {"height_A": 1.53, "nearest_neighbours_A": {"S": [2.46, 2.46], "Ti": [2.67, 2.67]}, "guest_hirshfeld_moment_muB": 0.01, "guest_bader_charge_e": 0.16, "largest_move_of_a_sheet_atom_A": 0.16, "cell_moment_muB": {"r²SCAN+rVV10": 4.0, "HSE06+rVV10": 4.0, "rev-vdW-DF2": 2.59, "RPBE": 3.22}, "work_function_of_the_upper_face_eV": 5.37}, "top_of_the_path": {"height_A": -0.24, "nearest_neighbours_A": {"S": [2.44, 2.45], "Ti": [2.48, 2.48, 2.69]}, "guest_hirshfeld_moment_muB": 0.01, "guest_bader_charge_e": 0.14, "largest_move_of_a_sheet_atom_A": 0.16, "cell_moment_muB": {"r²SCAN+rVV10": 3.95, "HSE06+rVV10": 4.0, "rev-vdW-DF2": 2.02, "RPBE": 2.74}, "work_function_of_the_upper_face_eV": 5.52, "energy_of_bending_the_sheet_alone_eV": 0.31}, "path": {"about": "From above to below, in r²SCAN+rVV10, without the finer mesh. Energies count from the landing from above, and the images' include the smearing's entropy.", "steps": [{"minimum_eV": 0.0, "height_A": 1.53, "nearest_neighbours_A": {"S": [2.46, 2.46], "Ti": [2.67, 2.67]}}, {"hop": "climbed", "top_eV": 0.95, "images_height_A": [1.53, 1.24, 0.75, 0.35, -0.24, -0.74, -1.23, -1.61, -1.53], "images_eV": [0.0, 0.09, 0.42, 0.73, 0.95, 0.74, 0.27, 0.04, 0.0], "images_cell_moment_muB": [4.0, 4.0, 4.0, 4.0, 4.0, 4.0, 4.0, 4.0, 4.0]}, {"minimum_eV": 0.0, "height_A": -1.53, "nearest_neighbours_A": {"S": [2.46, 2.46], "Ti": [2.67, 2.67]}}], "crosses_this_far_from_the_axis_A": 0.8}, "structures": {"about": "Cartesian positions in Å, from r²SCAN+rVV10, of the guest and of 24 of the sheet's atoms about its way.", "cell": [[13.645, 0.0, 0.0], [-6.822, 11.817, 0.0], [0.0, 0.0, 17.0]], "empty": ["Ti -1.10 1.92 0.00", "Ti -2.64 4.57 0.00", "S -0.89 3.58 1.48", "S -2.65 2.56 -1.48", "Ti 2.64 -4.57 0.00", "Ti 1.10 -1.92 0.00", "S 2.65 -2.56 1.48", "S 0.89 -3.58 -1.48", "Ti 2.85 1.65 -0.14", "S 4.23 0.52 1.38", "S 2.38 -0.47 -1.25", "Ti 0.89 4.48 -0.01", "S 2.57 3.41 1.38", "S 0.79 2.30 -1.25", "Ti 4.32 -1.47 -0.01", "S -4.38 -2.52 1.50", "Ti -4.32 1.47 0.01", "S -2.38 0.47 1.25", "S -4.23 -0.52 -1.38", "S -4.27 3.44 1.43", "Ti -0.89 -4.48 0.01", "Ti -2.85 -1.65 0.14", "S -0.79 -2.30 1.25", "S -2.57 -3.41 -1.38"], "landing_from_above": ["Zn 0.00 0.00 1.52", "Ti -1.00 1.93 -0.03", "Ti -2.63 4.56 -0.03", "S -0.87 3.57 1.46", "S -2.63 2.52 -1.48", "Ti 2.62 -4.56 -0.03", "Ti 1.16 -1.84 -0.04", "S 2.65 -2.54 1.45", "S 0.87 -3.55 -1.48", "Ti 2.73 1.58 -0.11", "S 4.20 0.49 1.39", "S 2.48 -0.49 -1.37", "Ti 0.90 4.52 -0.04", "S 2.53 3.40 1.39", "S 0.82 2.39 -1.37", "Ti 4.35 -1.47 -0.04", "S -4.39 -2.53 1.54", "Ti -4.33 1.51 -0.02", "S -2.40 0.49 1.31", "S -4.21 -0.52 -1.34", "S -4.27 3.44 1.42", "Ti -0.86 -4.51 -0.01", "Ti -2.86 -1.65 0.20", "S -0.77 -2.32 1.30", "S -2.55 -3.39 -1.34"], "top_of_the_path": ["Zn -0.66 -0.37 -0.27", "Ti -1.10 2.06 -0.07", "Ti -2.64 4.60 -0.01", "S -0.90 3.63 1.50", "S -2.69 2.60 -1.54", "Ti 2.66 -4.59 -0.02", "Ti 1.22 -1.99 -0.08", "S 2.69 -2.59 1.49", "S 0.90 -3.64 -1.55", "Ti 2.83 1.64 -0.15", "S 4.23 0.53 1.39", "S 2.47 -0.47 -1.29", "Ti 0.90 4.50 0.02", "S 2.57 3.40 1.39", "S 0.83 2.38 -1.29", "Ti 4.33 -1.46 0.01", "S -4.44 -2.56 1.57", "Ti -4.34 1.50 -0.02", "S -2.39 0.51 1.21", "S -4.25 -0.54 -1.35", "S -4.27 3.44 1.42", "Ti -0.87 -4.52 -0.03", "Ti -2.95 -1.71 0.20", "S -0.76 -2.32 1.20", "S -2.60 -3.41 -1.35"]}, "run_times": ["relaxation with r²SCAN+rVV10 in our DFT code (3 atoms): 6 s on 8 vCPUs (AMD EPYC).", "starting structures, relaxed by the learned potential PET-MAD-S 1.6 (46 atoms): 52 s on 4 vCPUs (AMD EPYC).", "r²SCAN+rVV10 relaxations in our DFT code, with searches for lower electronic states, 20 runs (46 to 47 atoms): 158 to 452 s each on 16 vCPUs (AMD EPYC, Intel Xeon).", "a search for resting places and paths, by the learned potential PET-MAD-S 1.6 (47 atoms): 146 s on 8 vCPUs (AMD EPYC).", "r²SCAN+rVV10 climbing elastic band in our DFT code, with a search for lower electronic states at its top, 2 runs (47 atoms): 821 to 1,635 s each on 16 vCPUs (AMD EPYC, Intel Xeon).", "single points in our DFT code, with searches for lower electronic states, by r²SCAN+rVV10, rev-vdW-DF2, RPBE, 4 runs (1 to 47 atoms): 23 to 1,680 s each on 16 vCPUs (AMD EPYC, Intel Xeon).", "HSE06+rVV10 single point in our DFT code, started from r²SCAN+rVV10's, with searches for lower electronic states, 2 runs (47 atoms): 64 to 66 s each on one H100.", "single points in our DFT code, with searches for lower electronic states, by r²SCAN+rVV10 (46 atoms): 247 s on 16 vCPUs (Intel Xeon).", "HSE06+rVV10 single point in our DFT code, started from r²SCAN+rVV10's, with searches for lower electronic states, 2 runs (1 to 46 atoms): 18 to 56 s each on one H200.", "r²SCAN+rVV10 relaxation of the solid metal in our DFT code (2 atoms): 17 s on 8 vCPUs (AMD EPYC)."]}